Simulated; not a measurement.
{"formula": "Y2Pt4SnGe3", "space_group": "P-4m2", "property": "electric field gradients and quadrupole couplings", "method": {"name": "r²SCAN", "program": "dft", "known_error": "These runs use's own PAW data, which differ from the ground state's."}, "notes": ["The gradients are for atoms at rest. Vzz is the tensor's principal value of largest size. A coupling is the size of eQVzz/h, for the isotope's tabulated quadrupole moment Q (Stone, IAEA, INDC(NDS)-0833, 2021). A site's number counts its element's sites in the structure's order.", "Spin–orbit coupling is left out, which can move the gradients at and beside Pt and Sn. In our tests it moved some heavy elements' by next to nothing, and Bi's in Bi₂Se₃ by over half."], "caution": "Some of these results are doubtful; see the notes after them.", "values": {"sites": {"Y": {"Vzz_1e21_V_per_m2": 3.35, "asymmetry": 0.22}, "Pt1": {"Vzz_1e21_V_per_m2": -7.38, "asymmetry": 0.0, "Vzz_axis": "along c"}, "Pt2": {"Vzz_1e21_V_per_m2": -8.17, "asymmetry": 0.0, "Vzz_axis": "along c"}, "Pt3": {"Vzz_1e21_V_per_m2": -12.0, "asymmetry": 0.34, "Vzz_axis": "along c (towards a neighbouring Ge)"}, "Sn": {"Vzz_1e21_V_per_m2": -11.6, "asymmetry": 0.0}, "Ge1": {"Vzz_1e21_V_per_m2": -4.13, "asymmetry": 0.0, "isotope": "73Ge", "quadrupole_coupling_size_MHz": 19.6, "highest_NQR_line_MHz": 3.26}, "Ge2": {"Vzz_1e21_V_per_m2": -3.93, "asymmetry": 0.08, "isotope": "73Ge", "quadrupole_coupling_size_MHz": 18.6, "highest_NQR_line_MHz": 3.1}}}, "structure": {"cell": {"a": 4.158, "c": 11.029}, "sites": [["Y", "2g", 0, 0.5, 0.232], ["Pt", "1a", 0, 0, 0], ["Pt", "1b", 0.5, 0.5, 0], ["Pt", "2g", 0, 0.5, 0.6507], ["Sn", "1c", 0.5, 0.5, 0.5], ["Ge", "1d", 0, 0, 0.5], ["Ge", "2g", 0, 0.5, 0.8684]], "relaxed_in": "r²SCAN", "starting_structure": "a calculated one from the Alexandria database"}, "ground_state": {"method": "r²SCAN", "program": "dft", "energy_above_hull_meV_per_atom": 64, "magnetic_order": "none"}, "notes_on_the_results": {"notes": ["By Löwdin's projections in the DFT code, Pt1's d orbitals hold 8.99 electrons, and dxy + dx²−y² − (dxz + dyz)/2 − dz² is −0.01, with z along the axis of Vzz; Pt2's d orbitals hold 8.99 electrons, and dxy + dx²−y² − (dxz + dyz)/2 − dz² is −0.01, with z along the axis of Vzz; Pt3's d orbitals hold 9.04 electrons, and dxy + dx²−y² − (dxz + dyz)/2 − dz² is +0.05, with z along the axis of Vzz. These counts move charge from anions to cations, so they compare only between sites with like neighbours, and to about 0.03 electron. A positive imbalance makes Vzz more positive, but uneven p orbitals, which aren't counted, often outweigh it.", "The gradient at Pt1, Pt2 and Pt3 is what is left of large parts that cancel.", "At Y, Sn, Ge1 and Ge2, a coarser mesh of k-points may change the gradient by up to a quarter, or by 0.04 × 10²¹ V/m² where it is small.", "We haven't compared a gradient at Pt1, Pt2 and Pt3 with measurement, so the known error doesn't cover it."]}, "run_times": {"this_property": ["r²SCAN single point with electric field gradients (10 atoms, 1,960 k-points): 2.4 min on 4 vCPUs (Intel Xeon).", "r²SCAN single point with electric field gradients on a coarser k-mesh as a check (10 atoms, 968 k-points): 2.0 min on 4 vCPUs (Intel Xeon).", "r²SCAN single point (10 atoms, 432 k-points): 33 s on 4 vCPUs (Intel Xeon).", "Together these used 20 vCPU-minutes."]}}